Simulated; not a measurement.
{"formula": "KRhPbH6", "space_group": "F-43m", "property": "band gap", "method": {"name": "HSE06, without phonons or spin–orbit coupling, but for the values that name the coupling", "program": "dft", "known_error": "In our tests on 13 compounds of Ru, Rh or Os without moments, to which it gave under 2.3 eV, HSE06's gap was always wider than the measured one, by 0.35 eV on average."}, "notes": ["If this gap lies between the filled and the empty d levels of Rh, excitations within that shell can absorb light far below it.", "The change that spin–orbit coupling makes to the gap is from HSE06 made self-consistent with it."], "structure": {"cell": {"a": 7.673}, "sites": [["K", "4a", 0, 0, 0], ["Rh", "4c", 0.25, 0.25, 0.25], ["Pb", "4b", 0.5, 0.5, 0.5], ["H", "24g", 0.0333, 0.25, 0.25]], "relaxed_in": "r²SCAN", "starting_structure": "a calculated one, made by putting other elements into a structure from the Materials Project or the Crystallography Open Database and relaxing it with the learned potential PET-OMat"}, "values": {"band_gap_eV": 2.82, "gap_type": "indirect", "valence_top_at": "W", "conduction_bottom_at": "X", "least_direct_gap_eV": 3.01, "least_direct_gap_at": "X", "band_gap_with_spin_orbit_eV": 2.29, "least_direct_gap_with_spin_orbit_eV": 2.94}, "ground_state": {"method": "r²SCAN", "program": "dft", "energy_above_hull_meV_per_atom": 52, "band_gap_eV": 2.24, "band_gap_with_spin_orbit_eV": 1.97, "magnetic_order": "none"}, "run_times": {"this_property": ["HSE06 single point with band energies, 3 runs (9 atoms): from 5 s (5×5×5 k-mesh, bands at 1 k-point) to 10 s (5×5×5 k-mesh, bands at 2 k-points) on 16 vCPUs, summing to 23 s.", "HSE06+SOC single point with band energies (9 atoms, 3×3×3 k-mesh, bands at 2 k-points): 13 s on 16 vCPUs (AMD EPYC).", "Together these used 9.6 vCPU-minutes."]}}